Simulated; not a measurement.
{"formula": "HfZr2Ir3", "space_group": "Immm", "property": "electric field gradients and quadrupole couplings", "method": {"name": "r²SCAN", "program": "dft", "known_error": "These runs use's own PAW data, which differ from the ground state's."}, "notes": ["The gradients are for atoms at rest. Vzz is the tensor's principal value of largest size. A coupling is the size of eQVzz/h, for the isotope's tabulated quadrupole moment Q (Stone, IAEA, INDC(NDS)-0833, 2021). A site's number counts its element's sites in the structure's order.", "Spin–orbit coupling is left out, which can move the gradients at and beside Hf and Ir. In our tests it moved some heavy elements' by next to nothing, and Bi's in Bi₂Se₃ by over half."], "caution": "Some of these results are doubtful; see the notes after them.", "values": {"sites": {"Hf": {"Vzz_1e21_V_per_m2": -6.83, "asymmetry": 0.28, "isotope": "177Hf", "quadrupole_coupling_size_MHz": 556, "highest_NQR_line_MHz": 118}, "Zr": {"Vzz_1e21_V_per_m2": 2.79, "asymmetry": 0.93, "isotope": "91Zr", "quadrupole_coupling_size_MHz": 11.9, "highest_NQR_line_MHz": 3.18}, "Ir1": {"Vzz_1e21_V_per_m2": -18.8, "asymmetry": 0.38, "Vzz_axis": "along c", "isotope": "191Ir", "quadrupole_coupling_size_MHz": 371, "highest_NQR_line_MHz": 190}, "Ir2": {"Vzz_1e21_V_per_m2": 16.3, "asymmetry": 0.12, "Vzz_axis": "along a", "isotope": "191Ir", "quadrupole_coupling_size_MHz": 322, "highest_NQR_line_MHz": 161}}}, "structure": {"cell": {"a": 3.233, "b": 4.433, "c": 15.149}, "sites": [["Hf", "2a", 0, 0, 0], ["Zr", "4j", 0.5, 0, 0.3252], ["Ir", "2c", 0.5, 0.5, 0], ["Ir", "4j", 0.5, 0, 0.1438]], "relaxed_in": "r²SCAN", "starting_structure": "a calculated one from the Alexandria database"}, "ground_state": {"method": "r²SCAN", "program": "dft", "energy_above_hull_meV_per_atom": 0, "magnetic_order": "none"}, "notes_on_the_results": {"notes": ["By Löwdin's projections in the DFT code, Ir1's d orbitals hold 8.02 electrons, and dxy + dx²−y² − (dxz + dyz)/2 − dz² is −0.08, with z along the axis of Vzz; Ir2's d orbitals hold 8.02 electrons, and dxy + dx²−y² − (dxz + dyz)/2 − dz² is +0.01, with z along the axis of Vzz. These counts move charge from anions to cations, so they compare only between sites with like neighbours, and to about 0.03 electron. A positive imbalance makes Vzz more positive, but uneven p orbitals, which aren't counted, often outweigh it.", "The gradient at Ir1 and Ir2 is less sure than the known error says.", "At Hf and Zr, a coarser mesh of k-points may change the gradient by up to a quarter, or by 0.04 × 10²¹ V/m² where it is small.", "Where the asymmetry is near 1, Vzz's sign and axis say little."]}, "run_times": {"this_property": ["r²SCAN single point with electric field gradients (6 atoms, 3,840 k-points): 2.3 min on 4 vCPUs (Intel Xeon).", "r²SCAN single point with electric field gradients on a coarser k-mesh as a check (6 atoms, 1,875 k-points): 40 s on 4 vCPUs (Intel Xeon).", "r²SCAN single point (6 atoms, 972 k-points): 33 s on 4 vCPUs (AMD EPYC).", "Together these used 14 vCPU-minutes."]}}